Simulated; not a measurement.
{"formula": "C26H24N2O6", "space_group": "P-1", "property": "refractive index and optical absorption", "method": {"name": "r²SCAN+rVV10 by independent particles, moved to HSE06's gap, without excitons, local fields, phonons or spin–orbit coupling", "program": "dft", "known_error": "In our tests on three crystals of molecules or rare-gas atoms the refractive index was 6 to 9% too high, partly because their relaxed cells are denser than the measured ones."}, "notes": ["Local fields, which are strong in a molecule or a molecular ion, would lower the index most along its bonds, and can halve the birefringence, though they hardly changed a carbonate's.", "The onsets rest on HSE06's gap, which is too narrow in such crystals, and leave out excitons, which lower a real edge and so take back much of that error, or reverse it. In our two tests, that gap lay 0.3 and 0.4 eV above the measured edge of absorption.", "Coordinates of k are in the reciprocal axes of the conventional cell."], "caution": "Some of these results are doubtful; see the notes after them.", "structure": {"cell": {"a": 7.774, "b": 8.251, "c": 9.692, "alpha": 94, "beta": 110.21, "gamma": 113.14}, "sites": [["C", "2i", 0.0099, 0.2512, 0.4568], ["C", "2i", 0.0293, 0.3434, 0.9838], ["C", "2i", 0.079, 0.2659, 0.6149], ["C", "2i", 0.1122, 0.3887, 0.4], ["C", "2i", 0.1666, 0.6699, 0.0537], ["C", "2i", 0.1964, 0.5154, 0.0386], ["C", "2i", 0.2261, 0.9348, 0.7892], ["C", "2i", 0.2463, 0.4171, 0.7143], ["C", "2i", 0.2876, 0.5451, 0.5004], ["C", "2i", 0.3517, 0.5587, 0.6585], ["C", "2i", 0.3705, 0.1536, 0.2925], ["C", "2i", 0.402, 0.6877, 0.4492], ["C", "2i", 0.4271, 0.1655, 0.4473], ["H", "2i", -0.0024, 0.155, 0.6564], ["H", "2i", 0.0625, 0.3809, 0.2796], ["H", "2i", 0.1029, 0.9236, 0.8239], ["H", "2i", 0.1961, 0.2139, 0.0112], ["H", "2i", 0.2392, 0.0408, 0.2048], ["H", "2i", 0.2961, 0.8035, 0.0942], ["H", "2i", 0.2842, 0.8387, 0.831], ["H", "2i", 0.2989, 0.4302, 0.835], ["H", "2i", 0.3496, 0.5283, 0.0678], ["H", "2i", 0.3483, 0.0727, 0.8352], ["H", "2i", 0.3349, 0.0561, 0.4843], ["H", "2i", 0.354, 0.6786, 0.3288], ["O", "2i", 0.048, 0.1879, 0.9635], ["O", "2i", 0.1574, 0.9047, 0.6282], ["O", "2i", 0.4323, 0.2692, 0.0962], ["N", "2i", 0.4806, 0.286, 0.2417]], "relaxed_in": "r²SCAN+rVV10", "starting_structure": "a measured one from the Crystallography Open Database"}, "values": {"refractive_index_at_long_wavelengths": 1.87, "electronic_permittivity": 3.5, "refractive_index_at_589_nm": 1.97, "refractive_index_at_589_nm_by_polarisation": {"at 27° from a": 1.65, "at 15° from c": 2.01, "at 55° from b": 2.2}, "birefringence_at_long_wavelengths": 0.453, "birefringence_at_589_nm": 0.551, "abbe_number": null, "onset_of_direct_absorption_at_1_per_μm_eV": 3.04, "onset_above_band_gap_eV": 0.34, "onset_of_direct_absorption_at_10_per_μm_eV": 3.48, "direct_absorption_at_589_nm_per_μm": 0, "efficiency_of_an_ideal_solar_cell_0.5_μm_thick_by_direct_absorption_percent": 3.5}, "ground_state": {"method": "r²SCAN+rVV10", "program": "dft", "energy_above_hull_meV_per_atom": 260, "magnetic_order": "none"}, "notes_on_the_results": {"notes": ["Every transition is moved up by 0.76 eV, which makes the least direct gap 2.73 eV, as in HSE06. The band gap in HSE06 is 2.70 eV, and without phonons nothing is absorbed between the two.", "The transition across r²SCAN+rVV10's least direct gap, at the zone-boundary point k = (0.5, 0, −0.5), is weak: its Kane energy 2|p|²/m is 0.02 eV, as a mean over polarisations. The first transition at that point whose mean Kane energy is 1 eV or more lies 1.56 eV higher.", "Direct absorption that is under 1 per μm, but can still matter in a thick piece, begins at the least direct gap of 2.73 eV.", "Some polarisation reaches 1 per μm at 2.75 eV, but from 2.81 to 3.02 eV none does, and only at 4.01 eV do they all. The first polarisation lies at 47° from b and the last at 29° from a, 84° apart. In between, the strongest absorption falls back to 0.00 per μm, at 3.22 eV.", "Up to 10 eV, the mean ε₂, smoothed by 0.1 eV, has 7 peaks, of which the lowest in energy and the most prominent are 3.8 at 3.6 eV, 3.3 at 4.3 eV, 4.9 at 4.9 eV and 2.7 at 7.0 eV.", "The mean index rises by 0.0947 from 656 to 486 nm, for an Abbe number of 10.2, which doesn't count, since the crystal absorbs at or near those wavelengths.", "Sunlight (AM1.5G) offers 4.0 mA/cm² above the band gap of 2.70 eV, of which a film 500 nm thick on a mirror, with no reflection at its front, absorbs 1.6. With only the radiative loss of a perfect absorber with that gap, a film's efficiency would be 3.5%.", "A weaker band lies below the main absorption, and the onset at 1 per μm may be either's.", "The remaining notes are on the crystal's structure and ground state.", "Its volume ends 5% smaller than in the measured structure from which it began. The calculation leaves out thermal and zero-point expansion.", "In our tests on crystals of molecules, so narrow a gap in r²SCAN+rVV10 was typically 25 to 40% narrower than HSE06's, which may itself be too narrow."]}, "run_times": {"this_property": ["HSE06 single point with band energies (58 atoms, 3×3×3 k-mesh, bands at 8 k-points): 31 s on 32 vCPUs (Intel Xeon).", "r²SCAN+rVV10 single point with independent-particle optics (58 atoms, 48 k-points, 219 bands, k·p interpolation between the k-points): 41 s on 16 vCPUs (AMD EPYC).", "r²SCAN+rVV10 single point with independent-particle optics (58 atoms, 48 k-points, 1 k-point for the optics, 74 empty bands): 45 s on 16 vCPUs (Intel Xeon).", "Together these used 39 vCPU-minutes."]}}